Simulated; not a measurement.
{"formula": "BaIrIn", "space_group": "P2_1/c", "property": "plasma frequency and Fermi velocity", "method": {"name": "r²SCAN", "program": "The DFT code and BoltzTraP2 26.3.1", "known_error": "In our tests on 28 metals, its plasma frequencies missed the measured ones by 13% in the median and were mostly too high, most of all in the magnets Fe and FeSn, at 1.7 and 2.6 times the measured."}, "notes": ["BoltzTraP2 interpolated the bands from 3297 irreducible k-points. The sums over the Fermi surface are at 300 K, without spin–orbit coupling. The plasma frequency is Drude's, unscreened. All electrons are taken to have one mean free path λ, which isn't calculated. Correlations that make electrons heavier are left out."], "values": {"plasma_frequency_eV": 2.32, "rms_fermi_velocity_1e5_m_per_s": 3.7, "resistivity_times_mean_free_path_1e-16_ohm_m2": 36.6, "lowest_plasma_frequency_eV": 1.68, "highest_plasma_frequency_eV": 2.94, "resistivity_times_mean_free_path_along_best_axis_1e-16_ohm_m2": 23.2, "resistivity_times_mean_free_path_along_worst_axis_1e-16_ohm_m2": 61.0}, "structure": {"cell": {"a": 7.161, "b": 6.791, "c": 9.26, "beta": 127.18}, "sites": [["Ba", "4e", 0.1886, 0.1333, 0.4053], ["Ir", "4e", 0.3718, 0.6059, 0.3544], ["In", "4e", 0.3168, 0.6499, 0.6164]], "relaxed_in": "r²SCAN", "starting_structure": "a calculated one from the Alexandria database"}, "ground_state": {"method": "r²SCAN", "program": "dft", "energy_above_hull_meV_per_atom": 96, "magnetic_order": "none"}, "notes_on_the_results": {"notes": ["The plasma frequency is 2.94 eV at 3° from c, 2.16 along b and 1.68 at 3° from the normal to the bc plane, with a root mean square of 2.32. On their own k-mesh, these sums have 0.45 states per eV and atom at the Fermi level.", "The resistivity times λ is 23.2 × 10⁻¹⁶ Ω m² at 3° from c, 44.7 along b and 61.0 at 3° from the normal to the bc plane, with a harmonic mean of 36.6.", "The remaining notes are on the crystal's structure and ground state.", "Another structure of this formula, one from Alexandria in space group C2/m, lies 14 meV per atom below the crystal."]}, "run_times": {"this_property": ["r²SCAN single point with band energies, 11 runs (12 atoms, 126 k-points): from 22 s (bands at 171 k-points) to 1.9 min (bands at 1,232 k-points) on 16 vCPUs (Intel Xeon), summing to 10 min.", "BoltzTraP2, band interpolation and Boltzmann transport, 4 runs (12 atoms, 6 bands): from 1 s (63 irreducible k-points) to 4 s (1,232 irreducible k-points) on 4 vCPUs (AMD EPYC), summing to 8 s.", "BoltzTraP2, band interpolation and Boltzmann transport (12 atoms, 6 bands, 3,297 irreducible k-points): 26 s on 32 vCPUs (AMD EPYC).", "Together these used 3.0 vCPU-hours."]}}